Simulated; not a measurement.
{"step": "CH3N(C)CH2CNCH2* → CH3N(C)CH2CNCH* + H*", "face": "Ni(111)", "about": "Part of a network of reactions for the thermal atomic layer deposition of Ni on itself. The slab was cut from the crystal at rev-vdW-DF2's lattice (a = 3.497 Å), and is 6.1 Å thick, with its lowest 50% of atoms held. It's a magnet in rev-vdW-DF2, with up to 0.7 μB on an atom, and the learned potentials that proposed its structures take no spin. In rev-vdW-DF2's tests of this slab with Cl, CO and an adatom, a finer k-mesh than the energies' moved an energy of adsorption by up to 0.01 eV (0.8%), a wider cell (where the site was the same) by 0.007 eV (0.4%), and more held layers by 0.01 eV (0.6%), where the percentages are of those energies' mean size. r²SCAN+rVV10 makes the clean slab a stronger magnet than rev-vdW-DF2 does (0.81 μB an atom against 0.65), and can stand apart on it: counted from CH₄ and H₂, it puts a C atom 0.48 eV higher, against at most 0.13 on the pure metals without spin.", "method": "Plane-wave PAW DFT in our DFT code. rev-vdW-DF2 made the structures and vibrations, from starts that learned potentials proposed, and r²SCAN+rVV10, optB88-vdW and RPBE are single points on those structures. optB88-vdW is close kin to rev-vdW-DF2, so their agreement shows little, and RPBE has no dispersion, so it binds large fragments too weakly. A star marks what is adsorbed. Each fragment is alone in its cell on a clean face, where a film that grows is crowded and rough. Energies are electronic, with no zero-point energy unless they say so. The slab is Ni64, with its lowest 32 atoms held, in a cell of 0.85 nm² by 22.5 Å, with a dipole correction. Its k-mesh is 2×2 shifted for structures and 3×3 shifted for energies, which are extrapolated from a Gaussian smearing of 0.2 eV. Each energy had a search for lower electronic states. rev-vdW-DF2's also tested for a magnet, and the other methods have spin only where it found one. Wavenumbers are with the slab held still, so by the reduced mass the stretch of a bond to one of its atoms is too low, by up to about half where that atom is much the lighter. Reactants and products are each at their lowest found, and apart, from runs that aren't among those timed here. Atoms count as bonded within 1.22 times the sum of their covalent radii plus 0.1 Å, and hollows of different stacking aren't told apart.", "search": "The learned potential PET-MAD began 18 scans and 40 guesses with the bonds half made, and refined the lowest, which it also tried at 24 other places. Another learned potential climbed from 32 copies of the lowest tops. DFT tried 3 of the lowest paths, and a lower one may exist. Moves between sites and conformers are taken to be faster than the step. One calculator jumped between all these structures, which is the likely cause of any warning on its trajectory's energy.", "known_errors": ["Against 15 barriers of small molecules on Ru, Rh, Ir and NiAl, derived from measurements (three are those of functionals that match molecular beams, one of them RPBE), the mean absolute error was 0.41 eV (46% of the mean size) in rev-vdW-DF2, 0.50 (55%) in r²SCAN+rVV10, 0.35 (39%) in optB88-vdW and 0.16 (18%) in RPBE. On average rev-vdW-DF2 put the 7 from the gas 0.56 eV (77%) too low, the 5 splittings on the surface 0.29 eV (31%) too low and the 3 recombinations 0.28 eV (22%) too high. In rev-vdW-DF2, 29 differences between them of over 0.2 eV (0.87 on average) were 58% off, and 86% had the right sign. So rev-vdW-DF2 missed our pass mark (0.2 eV and 25%, with differences under 50% off and 85% right in sign). RPBE met it. Trends between faces are barely tested. No measured case had a halogen, a precursor or a large ligand, or was on Mo or a silicide.", "A random 162 steps were searched again on PET-MAD alone, about three times as hard and from another seed. In rev-vdW-DF2 its top was over 0.1 eV lower (about 14% of a typical barrier) in 24, and that much higher in 11. Only 10 of the lower ones were converged saddles that lead to the products, and those were at most 0.5 eV lower.", "As a test of the program alone, VASP made r²SCAN+rVV10 single points on the same structures for 1099 steps of smaller fragments without spin. Its barriers differed from our DFT code's by a mean 0.004 eV (0.6% of their mean size), and by at most 0.03."], "outcome": "The top is a saddle that was converged on DFT's forces, with a negative curvature along its mode. DFT relaxations from its two sides gave the structures before and after it. Those could stop at 0.05 eV/Å, so either may be a shelf and no true minimum.", "top_above_the_reactants_eV": {"rev-vdW-DF2": 0.54, "r²SCAN+rVV10": 0.44, "optB88-vdW": 0.62, "RPBE": 0.59, "range": "0.18 eV, 33% of their mean size (0.18 eV without RPBE)"}, "reaction_energy_eV": {"rev-vdW-DF2": -0.07, "r²SCAN+rVV10": -0.15, "optB88-vdW": 0.0, "RPBE": -0.01, "range": "0.15 eV, of values near zero (0.15 eV without RPBE)", "signs": "too near zero to tell"}, "rates": {"about": "By transition-state theory, at kT/h over the highest in free energy of the top and the two sides, with no tunnelling, diffusion or count of equivalent paths. Where two fragments meet, a constant is per site, and is to be multiplied by both coverages. The adsorbate's atoms vibrate harmonically on a rigid slab, with imaginary modes and those under 50 cm⁻¹ raised to that, which understates the entropy of what is loosely bound.", "°C": [200, 300, 400], "forward": {"rev-vdW-DF2_zero_point_change_to_the_top_eV": -0.16, "rev-vdW-DF2_prefactor_over_the_top_at_300_°C_per_s": "1.6e+13", "log10_rate_constant_per_s": {"rev-vdW-DF2": [9.0, 9.8, 10.4], "r²SCAN+rVV10": [10.1, 10.7, 11.2], "optB88-vdW": [8.3, 9.2, 9.9], "RPBE": [8.6, 9.5, 10.1], "range": [1.8, 1.5, 1.3], "range_without_RPBE": [1.8, 1.5, 1.3]}}, "backward": {"rev-vdW-DF2_zero_point_change_to_the_top_eV": -0.01, "rev-vdW-DF2_prefactor_over_the_top_at_300_°C_per_s": "1.2e+13", "log10_rate_constant_per_s": {"rev-vdW-DF2": [6.6, 7.8, 8.6], "r²SCAN+rVV10": [6.8, 8.0, 8.8], "optB88-vdW": [6.5, 7.7, 8.5], "RPBE": [6.7, 7.9, 8.7], "range": [0.3, 0.3, 0.3], "range_without_RPBE": [0.3, 0.3, 0.3]}}}, "in_rev-vdW-DF2": {"apart": {"CH3N(C)CH2CNCH2*": "C to 3 Ni; C to 2 Ni; N to 2 Ni; C to 1 Ni", "CH3N(C)CH2CNCH*": "C to 3 Ni (×2); C to 2 Ni; N to 1 Ni", "H*": "H to 3 Ni"}, "along_the_path": {"before": {"eV_against_the_top_on_the_structures_mesh": -0.36, "parting_C12–H14_Å": 1.14, "bonded": "C to 3 Ni (×3); N to 1 Ni"}, "top": {"eV_against_the_top_on_the_structures_mesh": 0.0, "parting_C12–H14_Å": 1.65, "bonded": "C to 3 Ni (×2); C to 2 Ni; N to 1 Ni; H to 1 Ni"}, "after": {"eV_against_the_top_on_the_structures_mesh": -0.58, "parting_C12–H14_Å": 2.78, "bonded": "C to 3 Ni (×2); C to 2 Ni; N to 1 Ni; H to 3 Ni"}}, "at_the_top": {"bonds_to_the_slab_Å": {"C1–Ni(s)": [1.82, 1.85, 1.9], "C10–Ni(s)": [1.91, 2.17], "N11–Ni(s)": [2.1], "C12–Ni(s)": [1.9, 2.06, 2.22], "H14–Ni(s)": [1.51]}, "own_bonds_Å": {"C1–N2": 1.33, "N2–C3": 1.46, "N2–C7": 1.45, "C7–C10": 1.53, "C10–N11": 1.36, "N11–C12": 1.37}, "bader_charge_e": -0.84, "bader_charges_e": {"C1": 0.13, "N2": -1.13, "C3": 0.34, "C7": 0.35, "C10": 0.21, "N11": -1.08, "C12": 0.14}, "work_function_eV": {"clean": 5.33, "with_it": 4.02}, "d_band_centre_of_the_bonded_atoms_when_clean_eV": -1.46, "moment_of_the_cell_μB": {"clean": 41.45, "with_it": 38.15}, "largest_move_of_a_slab_atom_Å": 0.16, "wavenumbers_cm-1": "831i 54 93 105 136 199 229 243 254 338 344 376 391 437 477 520 561 660 766 874 927 985 1066 1079 1086 1134 1173 1205 1257 1263 1374 1391 1421 1427 1498 1806 2892 2894 2922 2929 2978 3044", "structure_Å": "C1 0.00 0.00 1.20; N2 -0.05 0.39 2.48; C3 -0.76 -0.34 3.51; H4 -1.30 -1.17 3.04; H5 -0.05 -0.74 4.26; H6 -1.48 0.32 4.01; C7 0.70 1.58 2.84; H8 1.65 1.29 3.33; H9 0.11 2.15 3.59; C10 1.04 2.53 1.68; N11 2.02 3.36 2.10; C12 2.29 4.56 1.50; H13 2.92 5.21 2.15; H14 0.93 5.48 1.47; Ni(s) -0.02 -1.43 0.08; Ni(s) -1.27 0.75 0.02; Ni(s) 1.24 0.76 0.06; Ni(s) -0.02 2.89 0.14; Ni(s) 2.52 2.84 0.13; Ni(s) 1.22 5.12 0.03; Ni(s) 3.70 5.02 0.06"}}, "run_times": ["a search for a fragment's poses with the learned potential PET-MAD (78 atoms): 902 s on 16 vCPUs (Intel Xeon).", "a search for a step's saddles with the learned potential PET-MAD (78 atoms): 1,130 s on 16 vCPUs (Intel Xeon).", "rev-vdW-DF2 search for a saddle and its ends in our DFT code, with the learned potential PET-MAD choosing the steps (78 atoms): 999 s on 16 vCPUs (AMD EPYC).", "rev-vdW-DF2 relaxation of a slab in our DFT code (64 atoms): 78 s on 16 vCPUs (AMD EPYC).", "rev-vdW-DF2 single point on a slab in our DFT code, with a search for lower electronic states, 3 runs (64 to 78 atoms): 145 to 234 s each on 16 vCPUs (AMD EPYC, Intel Xeon).", "r²SCAN+rVV10 single point on a slab in our DFT code, with a search for lower electronic states, 2 runs (64 to 78 atoms): 550 to 1,462 s each on 16 vCPUs (Intel Xeon).", "optB88-vdW single point on a slab in our DFT code, with a search for lower electronic states, 2 runs (64 to 78 atoms): 153 to 158 s each on 16 vCPUs (AMD EPYC).", "RPBE single point on a slab in our DFT code, with a search for lower electronic states, 2 runs (64 to 78 atoms): 162 to 316 s each on 16 vCPUs (AMD EPYC, Intel Xeon).", "searches for saddles and their ends with a learned potential, and not DFT (78 atoms): 21 s on one shared H100.", "rev-vdW-DF2 force constants of an adsorbate by finite differences in our DFT code, 3 runs (78 atoms): 678 to 1,348 s each on 16 vCPUs (AMD EPYC, Intel Xeon)."]}